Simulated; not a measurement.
{"formula": "Sc2Cu4Ga3Al", "space_group": "P-4m2", "property": "orbital make-up of the electronic states", "method": {"name": "r²SCAN, with Löwdin's projections of the states", "program": "our DFT code", "known_error": "In our tests on 61 crystals, our DFT code and VASP agreed within 0.05 eV on a centre and 1 point on a share nine times in ten, but another choice of orbitals often changes a share by 10 to 60% of itself, and typically moves a centre by 0.1 eV, or by 0.3 for an early metal's d and 0.7 for a metal's p."}, "notes": ["Our DFT code projects the states on free atoms' orbitals, made orthogonal by Löwdin's method, and our own script averages over energy, so counts and shares are approximate.", "A shell's centre is the mean energy of the middle 80% of its filled states, over all its element's atoms, and its marks are the means around their 10% and 90% points. Its count includes its share of the bonds, so a formally empty shell has one too.", "Energies are from the Fermi level, and states are counted down to −12 eV, or −17 for Sc 3d, Ga 4s, Ga 4p and Al 3p. A shell may have gaps between its marks, so its centre is a mean and needn't be a level. Weight in a distant band can pull a mark far out, and the centre too.", "Densities of states are of both spins, and are converged to about 5%, except beside narrow peaks and in dips. Those at the Fermi level are averaged over about 0.1 eV, so beside a steep edge they take in its tail.", "The rest of the states lies in shells that aren't named, such as most elements' outer s, or in no orbital, as between the atoms. Most metals' empty p shells aren't projected on, so their neighbours' counts and shares take in part of that weight.", "The d shell of Sc is wide enough to take in part of the neighbours' states, so its weight in the filled states and at the Fermi level can be too high."], "structure": {"cell": {"a": 3.875, "c": 10.43}, "sites": [["Sc", "2g", 0, 0.5, 0.2504], ["Cu", "1a", 0, 0, 0], ["Cu", "1b", 0.5, 0.5, 0], ["Cu", "2g", 0, 0.5, 0.6411], ["Ga", "1c", 0.5, 0.5, 0.5], ["Ga", "2g", 0, 0.5, 0.8622], ["Al", "1d", 0, 0, 0.5]], "relaxed_in": "r²SCAN", "starting_structure": "a calculated one from the Alexandria database"}, "values": {"filled_shells": {"Sc 3d": {"electrons_per_atom": 1.8, "centre_eV": -1.72, "lower_mark_eV": -5.5, "upper_mark_eV": -0.2}, "Cu 3d": {"electrons_per_atom": 9.7, "centre_eV": -3.55, "lower_mark_eV": -4.4, "upper_mark_eV": -2.6}, "Ga 4s": {"electrons_per_atom": 1.3, "centre_eV": -6.84, "lower_mark_eV": -9.2, "upper_mark_eV": -2.0}, "Ga 4p": {"electrons_per_atom": 2.7, "centre_eV": -2.94, "lower_mark_eV": -6.4, "upper_mark_eV": -0.5}, "Al 3p": {"electrons_per_atom": 2.5, "centre_eV": -3.55, "lower_mark_eV": -8.4, "upper_mark_eV": -0.6}}, "states_at_the_fermi_level_per_eV_per_atom": 0.48, "mean_states_per_eV_per_atom_in_ranges_from_the_fermi_level": {"−1.5 to 0 eV": 0.51, "−0.3 to 0 eV": 0.51, "0 to 0.3 eV": 0.46, "0 to 1.5 eV": 0.37}, "shares_at_the_fermi_level_percent": {"Sc 3d": 41, "Ga 4p": 32, "Cu 3d": 10, "Al 3p": 6, "Ga 4s": 2, "the rest": 9}, "states_at_the_fermi_level_per_eV_per_atom_of_its_element": {"Sc 3d": 0.97, "Cu 3d": 0.12, "Ga 4s": 0.037, "Ga 4p": 0.51, "Al 3p": 0.29}}, "ground_state": {"method": "r²SCAN", "program": "our DFT code", "energy_above_hull_meV_per_atom": 80, "magnetic_order": "none"}, "notes_on_the_results": {"notes": ["Within 1.5 eV of the Fermi level the density of states, per eV and atom and averaged over about 0.1 eV, is highest (0.54) at −1.20 eV. Within 1.5 eV of the Fermi level it is lowest (0.27) at the upper end of that range."]}, "run_times": {"this_property": ["Our DFT code, r²SCAN single point with density of states (10 atoms, 324 k-points, 2,023-point k-mesh for the density of states): 36 s on 16 vCPUs (AMD EPYC)."]}}